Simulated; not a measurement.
{"material": "amorphous Ti₄₃Nb₃₆Ta₂₁ oxide", "family": "optical oxide films and glasses", "design": {"base": "Ti", "second": "Ta", "second_percent": 21, "third": "Nb", "third_percent": 36, "fourth": null, "fourth_percent": 0}, "nominal_atomic_percent": {"Nb": 10.96, "O": 69.56, "Ta": 6.39, "Ti": 13.09}, "method": "One cell of this glass, which learned potentials quenched from the melt and DFT then relaxed. One cell's values scatter about the glass's. Springs kept the hot anions from pairing. So fast a quench leaves more disorder than a real glass has, and the composition may really crystallise or unmix. VASP then calculated the cells in r²SCAN+rVV10 at one k-point, without spin. A cell counts as relaxed if no force is over 0.15 eV/Å. A learned potential proposes how the ions follow a strain or a field, and directions in which it slides are pinned. That can leave one cell's modulus a fifth too high. The moduli are Voigt's averages, an upper bound. Neighbours are counted within 1.32 times the cation's usual distance to its three nearest anions, and their means are over the cations. The mean bond length averages each kind of bond's median. The formation energy is from the elements' crystals and molecules, whose runs had their own cutoff and k-meshes, with no correction. The electrons' responses are plain r²SCAN's. The spectrum is of independent electrons on a finer mesh, with the empty bands raised by HSE06's shift. Tauc's line is fitted where α is 30,000 to 200,000 per cm, and no gap is given where it ends well below the cells' lowest transitions. The index is at 633 nm, from ε∞ in a finite field, with that spectrum's dispersion.", "check_against_measurements": {"summary": "Against measurements on dense films and bulk glasses of oxides and oxynitrides, this method's mean error, and its root-mean-square error in a change, were: density 1% low and 5% (45 cases); Young's modulus 18% low and 21% (29 cases); index 1% high and 3% (34 cases); dielectric constant κ 3% low and 37% (76 cases); Tauc gap 13% low and 23% (31 cases, and 1 with no value). Over amorphous materials of all sorts, they were 1% high and 2% for 50 bond lengths, and 1% high and 13% for 53 coordination numbers. No formation energy or thermal conductivity was compared.", "properties": {"density": {"bar": "met", "least_change_taken_as_resolved": "12%"}, "Young's modulus": {"bar": "missed, with an error in a change of 21% (23% among films), against a bar of 11% and 64% for predicting no change", "least_change_taken_as_resolved": "26%"}, "refractive index": {"bar": "missed, with an error in a change of 4.1% among films, against a bar of 3.5% and 19% for predicting no change", "least_change_taken_as_resolved": "7%"}, "dielectric constant κ": {"bar": "missed, with an error in a change of 37% (45% among films), against a bar of 15% and 90% for predicting no change", "least_change_taken_as_resolved": "57%"}, "Tauc gap": {"bar": "missed, with an error in a change of 23%, against a bar of 9% and 39% for predicting no change", "least_change_taken_as_resolved": "26%"}, "mean bond length": {"bar": "missed, with an error in a change of 2.7% among films, against a bar of 2% and 22% for predicting no change", "least_change_taken_as_resolved": "4%"}, "mean coordination number": {"bar": "missed, with an error in a change of 13% (15% among films), against a bar of 10% and 69% for predicting no change", "least_change_taken_as_resolved": "17%"}}}, "atoms_in_the_cell": {"Nb": 10, "O": 68, "Ta": 6, "Ti": 14}, "density_g_per_cm3": 5.127, "youngs_modulus_gpa": 103.939, "mean_coordination": 5.867, "mean_bond_length_angstrom": 1.968, "formation_energy_ev_per_atom": -3.089, "static_dielectric_constant": 29.484, "refractive_index": 2.322, "tauc_gap_ev": 4.15, "bulk_modulus_gpa": 90.523, "shear_modulus_gpa": 39.713, "electronic_dielectric_constant": 5.096, "hse06_gap_between_levels_at_gamma_ev": 4.121, "failures": [], "structure_from_the_learned_potential": {"cubic_cell_side_angstrom": 10.688, "positions_angstrom": {"Nb": [[4.174, 9.392, 7.34], [6.711, 4.309, 9.026], [8.672, 4.137, 1.282], [4.601, 10.276, 2.43], [7.348, 9.712, 0.837], [8.187, 6.57, 4.446], [3.175, 4.372, 9.38], [2.593, 6.289, 6.13], [0.604, 6.603, 0.333], [5.55, 4.616, 5.373]], "O": [[7.37, 6.199, 8.521], [3.916, 8.218, 3.227], [9.886, 5.44, 4.833], [3.377, 10.158, 0.984], [6.616, 1.613, 4.609], [2.491, 0.031, 6.855], [4.526, 1.629, 2.534], [5.664, 9.063, 1.371], [1.906, 2.171, 2.191], [2.5, 8.818, 8.396], [5.926, 4.38, 7.159], [10.326, 9.716, 7.702], [9.919, 7.156, 9.026], [1.699, 4.815, 5.545], [7.731, 8.827, 8.081], [3.155, 8.419, 5.858], [10.208, 2.928, 1.067], [4.886, 0.627, 6.807], [0.969, 7.328, 6.85], [8.565, 5.364, 2.6], [1.8, 0.691, 9.715], [5.703, 9.837, 4.047], [1.705, 6.964, 4.267], [4.226, 5.998, 5.021], [5.825, 9.01, 6.19], [8.608, 7.171, 6.305], [2.897, 3.09, 0.062], [7.048, 3.056, 1.085], [4.386, 10.373, 9.084], [9.562, 1.39, 8.697], [5.852, 2.535, 9.152], [5.012, 7.867, 8.133], [2.645, 4.521, 3.147], [8.807, 9.788, 2.158], [1.278, 8.602, 0.083], [6.688, 7.332, 3.396], [0.742, 3.234, 9.404], [7.42, 4.567, 4.822], [8.338, 3.599, 8.675], [1.981, 5.765, 10.016], [3.056, 10.47, 3.67], [9.206, 9.885, 10.329], [4.853, 4.908, 9.757], [0.125, 3.536, 3.643], [0.712, 9.084, 2.675], [3.147, 5.585, 7.686], [7.305, 0.614, 7.405], [9.836, 5.302, 0.073], [7.436, 5.175, 0.02], [9.326, 7.847, 3.866], [10.281, 0.733, 3.809], [6.377, 6.638, 5.68], [6.999, 0.096, 9.891], [0.696, 9.436, 5.191], [8.444, 2.749, 3.065], [5.325, 3.753, 3.418], [9.298, 2.789, 6.121], [9.715, 7.672, 0.809], [8.28, 10.076, 5.131], [1.042, 2.264, 6.991], [0.922, 6.022, 2.0], [3.348, 2.943, 8.046], [0.307, 0.588, 1.101], [7.347, 8.002, 0.045], [10.351, 4.884, 7.568], [2.218, 1.968, 4.726], [4.136, 3.172, 5.453], [6.519, 0.543, 1.967]], "Ta": [[8.729, 10.39, 8.575], [2.095, 8.861, 3.915], [2.818, 1.91, 6.559], [10.196, 2.998, 7.893], [6.51, 2.306, 2.755], [3.332, 2.857, 3.5]], "Ti": [[0.142, 1.932, 2.606], [1.191, 9.265, 7.005], [5.835, 0.891, 8.597], [2.655, 9.879, 10.029], [6.697, 7.543, 7.396], [10.023, 6.59, 7.328], [6.645, 0.097, 5.56], [5.362, 7.95, 4.413], [8.47, 6.716, 10.193], [1.031, 5.258, 3.782], [10.527, 9.502, 1.007], [9.162, 3.691, 4.63], [9.627, 9.736, 3.988], [1.3, 2.166, 0.077]]}}, "structure_relaxed_by_dft": {"cubic_cell_side_angstrom": 10.691, "positions_angstrom": {"Nb": [[4.189, 9.385, 7.323], [6.728, 4.326, 9.07], [8.685, 4.135, 1.295], [4.593, 10.292, 2.429], [7.344, 9.73, 0.854], [8.202, 6.569, 4.436], [3.177, 4.349, 9.38], [2.575, 6.28, 6.138], [0.605, 6.622, 0.311], [5.563, 4.614, 5.399]], "O": [[7.402, 6.193, 8.529], [3.909, 8.204, 3.244], [9.888, 5.429, 4.795], [3.392, 10.155, 0.97], [6.63, 1.61, 4.585], [2.503, 0.031, 6.849], [4.523, 1.638, 2.534], [5.683, 9.048, 1.418], [1.933, 2.169, 2.177], [2.502, 8.813, 8.399], [5.961, 4.395, 7.173], [10.329, 9.699, 7.726], [9.959, 7.15, 9.091], [1.684, 4.812, 5.535], [7.755, 8.817, 8.069], [3.138, 8.424, 5.867], [10.221, 2.919, 1.07], [4.919, 0.584, 6.777], [0.957, 7.337, 6.858], [8.548, 5.378, 2.606], [1.808, 0.683, 9.683], [5.705, 9.849, 4.043], [1.689, 6.967, 4.277], [4.229, 6.001, 5.069], [5.839, 8.985, 6.17], [8.621, 7.149, 6.305], [2.909, 3.058, 0.06], [7.045, 3.067, 1.059], [4.38, 10.372, 9.062], [9.58, 1.384, 8.686], [5.879, 2.543, 9.134], [5.023, 7.858, 8.121], [2.636, 4.541, 3.142], [8.797, 9.787, 2.169], [1.254, 8.608, 0.081], [6.708, 7.354, 3.381], [0.754, 3.245, 9.397], [7.428, 4.555, 4.828], [8.373, 3.611, 8.739], [1.974, 5.734, 10.053], [3.056, 10.473, 3.667], [9.209, 9.896, 10.345], [4.861, 4.897, 9.747], [0.114, 3.538, 3.608], [0.722, 9.098, 2.68], [3.094, 5.56, 7.703], [7.313, 0.605, 7.407], [9.826, 5.301, 0.1], [7.417, 5.205, 0.053], [9.338, 7.86, 3.874], [10.246, 0.747, 3.808], [6.401, 6.626, 5.658], [7.002, 0.101, 9.882], [0.682, 9.448, 5.2], [8.426, 2.772, 3.045], [5.325, 3.764, 3.418], [9.292, 2.798, 6.13], [9.696, 7.679, 0.838], [8.294, 10.075, 5.174], [1.036, 2.287, 6.986], [0.887, 6.055, 2.004], [3.365, 2.923, 8.052], [0.325, 0.585, 1.094], [7.324, 8.036, 0.005], [10.338, 4.904, 7.549], [2.204, 1.981, 4.71], [4.144, 3.165, 5.458], [6.505, 0.56, 1.928]], "Ta": [[8.727, 10.403, 8.586], [2.099, 8.855, 3.927], [2.799, 1.913, 6.549], [10.189, 3.018, 7.899], [6.498, 2.322, 2.738], [3.337, 2.882, 3.502]], "Ti": [[0.178, 1.912, 2.597], [1.19, 9.272, 7.015], [5.843, 0.895, 8.587], [2.648, 9.872, 10.021], [6.724, 7.539, 7.388], [10.019, 6.622, 7.377], [6.634, 0.097, 5.552], [5.375, 7.948, 4.401], [8.46, 6.738, 10.24], [1.003, 5.269, 3.76], [10.498, 9.504, 1.03], [9.162, 3.674, 4.618], [9.649, 9.744, 4.046], [1.307, 2.152, 0.063]]}}, "run_times": ["melt and quench on the learned potential PET-MAD-S 1.6 (with VASP's single points, to correct its pressure), 6 runs (98 to 102 atoms): 7,717 to 8,661 s each on 4 vCPUs (AMD EPYC).", "r²SCAN+rVV10 relaxation in VASP, 6 runs (98 to 102 atoms): 540 to 2,087 s each on 16 vCPUs (AMD EPYC, Intel Xeon).", "r²SCAN response to a field in VASP, 4 runs (98 to 102 atoms): 1,986 to 4,086 s each on 16 vCPUs (AMD EPYC, Intel Xeon).", "r²SCAN+rVV10 force constants in VASP, 4 runs (98 to 102 atoms): 888 to 1,403 s each on 16 vCPUs (AMD EPYC, Intel Xeon).", "r²SCAN+rVV10 elastic constants in VASP, 6 runs (98 to 102 atoms): 1,134 to 2,050 s each on 16 vCPUs (AMD EPYC, Intel Xeon).", "HSE06 levels in VASP, 4 runs (98 to 102 atoms): 273 to 511 s each on 16 vCPUs (AMD EPYC, Intel Xeon).", "r²SCAN optical spectrum in VASP, 4 runs (98 to 102 atoms): 686 to 863 s each on 16 vCPUs (AMD EPYC, Intel Xeon).", "r²SCAN response to a field in VASP (again, by damped steps, as the Born charges had missed their sum rule), 2 runs (98 to 102 atoms): 2,943 to 4,467 s each on 16 vCPUs (Intel Xeon)."]}